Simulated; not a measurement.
{"formula": "Zn3MoN4", "space_group": "Pmn2_1", "property": "a calculation that gave no result", "of": {"calculation": "a search for hops corrected by DFT", "settings": {"ion": "N", "by": "vacancy", "directions": 3}}, "method": {"name": "a search for hops corrected by DFT, for the crystal as relaxed in r²SCAN", "program": "UPET 0.3.1, and the DFT code"}, "notes": ["The remaining notes are on the crystal's structure and ground state.", "The gap in r²SCAN is typically 20 to 30% too narrow, by our tests."], "structure": {"cell": {"a": 6.499, "b": 5.622, "c": 5.297}, "sites": [["Zn", "2a", 0, 0.1669, 0], ["Zn", "4b", 0.2486, 0.3323, 0.4989], ["Mo", "2a", 0, 0.8299, 0.5001], ["N", "2a", 0, 0.1429, 0.6163], ["N", "2a", 0, 0.8289, 0.1505], ["N", "4b", 0.2368, 0.6735, 0.6158]], "relaxed_in": "r²SCAN", "starting_structure": "a calculated one from the Materials Project"}, "ground_state": {"method": "r²SCAN", "program": "dft", "energy_above_hull_meV_per_atom": 0, "magnetic_order": "none"}, "notes_on_the_results": {"notes": ["No barrier is given for N by vacancies in all three directions, since DFT didn't settle the saddle in 10 steps from the learned potential's structure. The search ran in the learned potential PET-MAD, in a supercell of 64 atoms that repeats every 10.1 Å, with the crystal's lattice held. The vacancy is made by removing N³⁻, against a uniform background charge. A real vacancy may take a lower charge than that. As the potential relaxes it in this supercell, without DFT, the vacancy is lowest at N2. It is 0.02 eV higher at N1 and 0.08 eV higher at N3. In r²SCAN, N1 is the lowest, and N2 is 0.18 eV higher and N3 is 0.21 eV higher. Energies are counted from the vacancy's lowest form, and the potential's values, in the same supercell, are in brackets. Those values and all of the potential's other figures below come from structures that the potential relaxed and DFT didn't. The potential's figures are counted from its own lowest form, which it puts 0.02 eV below the one that is lowest in r²SCAN. The vacancy's hops calculated in r²SCAN are one from N2 to N3, of 3.03 Å, with its saddle at 0.88 eV (1.89); one from N1 to N2, of 3.26 Å, at 1.05 eV (2.92); one from N1 to N2, of 3.03 Å in the bc plane, at 2.30 eV (1.80); one from N2 to N3, of 3.31 Å, at 2.37 eV (3.57); one from N1 to N3, of 3.36 Å along ⟨120⟩, at 2.48 eV (3.67). DFT's steps broke off before they had settled the saddle at 2.30 eV, so that energy is only the last step's, and is no result. The potential's own energies, on structures that it relaxed and DFT didn't, give 3.57 eV in this supercell. Taken as they stand, DFT's give a path in all three directions at 2.37 eV. That figure comes from a run that broke down, so it is no result. In the supercell the potential has 2.92 eV for the saddle that limits its own easiest path, and on the same structures, with no atom moved, a second potential, PET-OMat, has 2.54 eV."]}, "run_times": {"this_calculation": ["The learned potential PET-MAD, relaxations and nudged elastic bands for a vacancy's hops, then single points of the smaller cell in PET-OMat (63 atoms, at least 14 paths, minima and saddles relaxed again with 255 atoms): 20 min on 16 vCPUs (AMD EPYC).", "The learned potential PET-MAD, finite-difference Hessian to precondition DFT's steps, 8 runs (63 atoms): 45 to 61 s each on 4 vCPUs (AMD EPYC), summing to 7.1 min.", "r²SCAN single point, 62 runs (63 atoms, 1 k-point, charged cell): 12 to 23 s each on 4 vCPUs (AMD EPYC), summing to 16 min.", "Together these used 6.9 vCPU-hours."]}}